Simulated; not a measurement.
{"formula": "CuInS2", "space_group": "R3m", "property": "relaxed structure and formation energy", "method": {"name": "r²SCAN", "program": "dft", "known_error": "On compounds other than oxides and halides in our tests, it missed measured formation enthalpies by 0.06 eV per atom and volumes by 1.6% on average. Its competing phases and elements may have used any of our builds. Put on one zero, their energies agreed within 0.13 meV per atom in nine of ten, but about one magnetic run in fifty ended in another state."}, "notes": ["A learned potential took the relaxation's first steps, and DFT finished it. No distortion of lower symmetry was looked for, except any that an order of spins or orbitals brings, so the crystal may be unstable against one.", "The hull is built from a list of measured and predicted phases of these elements, in the same method. Most of those were relaxed by a learned potential and then loosely by DFT, which in a few left the potential's cell as it was.", "In our tests the cohesive energies of 22 transition metals missed by 0.4 eV per atom on average, and a compound carries its elements' errors in proportion.", "A label such as S1 counts that element's sites, in the structure's order.", "The formation energy is relative to fcc Cu, tetragonal In and orthorhombic S₈.", "r²SCAN puts Cu's and Ag's filled d levels too high, so such a compound's gap is typically 0.6 to 1.1 eV too narrow, and can close."], "caution": "Some of these results are doubtful; see the notes after them.", "structure": {"cell": {"a": 3.919, "c": 19.175}, "sites": [["Cu", "3a", 0, 0, 0], ["In", "3a", 0, 0, 0.4809], ["S", "3a", 0, 0, 0.3557], ["S", "3a", 0, 0, 0.8745]], "relaxed_in": "r²SCAN", "before_relaxation": {"source": "a calculated one from the Alexandria database", "space_group": "R3m", "cell": {"a": 3.954, "c": 19.371}, "sites": [["Cu", "3a", 0, 0, 0], ["In", "3a", 0, 0, 0.4806], ["S", "3a", 0, 0, 0.3552], ["S", "3a", 0, 0, 0.8745]]}}, "values": {"formation_energy_eV_per_atom": -0.568, "energy_above_hull_meV_per_atom": 73, "cohesive_energy_eV_per_atom": 3.62, "band_gap_eV": 0.0, "states_at_fermi_level_per_eV_per_atom": 0.09, "unenhanced_sommerfeld_coefficient_mJ_per_K2_per_mol_of_atoms": 0.21, "density_g_per_cm3": 4.74, "volume_Å3_per_atom": 21.25, "magnetic_order": "none", "dimensions_of_bonding": 3, "is_polar": true, "nearest_neighbours_Å": {"Cu–S": 2.3, "In–S": 2.4}, "neighbours": {"Cu": "4 S (3 at 2.30 and 1 at 2.41 Å) [CuS₄, with angles of 101 and 117°]", "In": "4 S (1 at 2.40 and 3 at 2.54 Å) [InS₄ tetrahedron, angles 101 to 117°]", "S1": "3 Cu at 2.30 Å and 1 In at 2.40 Å", "S2": "1 Cu at 2.41 Å and 3 In at 2.54 Å"}, "shortest_distances_of_other_pairs_Å": {"Cu–In": 3.62, "Cu–Cu": 3.92, "In–In": 3.92}, "lowest_mixture_of_other_formulas": [{"formula": "CuIn5S8", "space_group": "F-43m", "share_of_atoms": 0.5, "formation_energy_eV_per_atom": -0.738, "structure_is_from": "the Materials Project"}, {"formula": "Cu2InS3", "space_group": "Fdd2", "share_of_atoms": 0.429, "formation_energy_eV_per_atom": -0.535, "structure_is_from": "Alexandria"}, {"formula": "Cu", "share_of_atoms": 0.071}], "energy_above_that_mixture_meV_per_atom": 30}, "measured": ["Measured on CuInS2 (phase not stated): band gap 1.45 eV (photocathode material).", "Measured on CuInS2 (chalcopyrite, I-42d): band gap 1.53 eV (single crystal, 300 K, spectroscopic ellipsometry).", "Measured on CuInS2 (tetragonal, I-42d): band gap 1.5 eV (direct).", "Measured on CuInS2 (chalcopyrite, I-42d): density 4.71 g/cm³.", "Measured on CuInS2 (chalcopyrite, I-42d): density 4.75 g/cm³.", "Measured on CuInS2 (I-42d): formation enthalpy -221.7 kJ/mol.", "Measured on InCuS2 (I-42d): volume 21.04 Å³/atom (diffraction).", "Measured on InCuS2 (I-42d): volume 21.22 Å³/atom (diffraction)."], "notes_on_the_results": {"notes": ["The states at the Fermi level are averaged over about 0.1 eV. Its bands overlap so little that this average may be what gives it most of them, so they and the Sommerfeld coefficient are only rough.", "Through its 4 S, Cu shares corners with 6 Cu (Cu–S–Cu 117°) and 6 In. Through its 4 S, In shares corners with 6 Cu and 6 In (In–S–In 101°).", "The crystal lies 73 meV per atom above another structure of this formula, a measured one (COD 9009929) in space group I-42d. That structure has a formation energy of −0.640 eV per atom and 21.2 Å³ per atom, and is listed with 8 atoms in its primitive cell. On its own mesh of k-points, that structure's gap is 0.4 eV in r²SCAN (a full calculation, which looks between those k-points, may find it up to 1 eV narrower, or closed).", "No lower state came from starting with parallel spins.", "It has no gap, as the valence and conduction bands overlap, by at least 0.06 eV."]}, "run_times": {"relaxation_and_ground_state": ["The learned potential PET-MAD, first guess at the structure, which DFT may not use (4 atoms): 11 s on 4 vCPUs (AMD EPYC).", "r²SCAN single point, 4 runs (4 atoms): from 6 s (392 k-points, light settings) to 8 s (392 k-points, spin-polarised, light settings) on 4 vCPUs (AMD EPYC), summing to 29 s.", "r²SCAN relaxation (4 atoms, 500 k-points, 6 steps): 12 s on 4 vCPUs (AMD EPYC).", "r²SCAN relaxation (4 atoms, 2,916 k-points, 5 steps): 16 s on 16 vCPUs (AMD EPYC).", "r²SCAN single point with band energies, 2 runs (4 atoms, 500 k-points): 7 s (bands at 14 k-points) and 12 s (bands at 266 k-points) on 4 vCPUs (AMD EPYC).", "r²SCAN single point with band energies (4 atoms, 500 k-points, bands at 837 k-points): 21 s on 16 vCPUs (Intel Xeon).", "Together these used 15 vCPU-minutes."]}}